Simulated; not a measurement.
{"formula": "HoHSe", "space_group": "P-6m2", "property": "band gap under pressure", "method": {"name": "r²SCAN, from cells of slightly less and more volume with the shape and atoms relaxed, at 0 K", "program": "our DFT code", "known_error": "In our tests of r²SCAN on nine mostly stiff crystals without moments, the gap's dE/d ln V was on average 1.0 eV from the measured one and its dE/dP 7 meV per GPa, though a soft crystal's error per GPa can be many times that; none of those tests used our PAW files with 4f in the core."}, "notes": ["With 4f held in the core, the band edges are those of the other electrons, and the real crystal may have a 4f level between them.", "The remaining notes are on the crystal's structure and ground state.", "Ho is calculated as trivalent, with its 4f electrons held in the core, so their moment and levels are left out. Its PAW file is pslibrary's, regenerated with an added f projector that was set by agreement with VASP.", "The gap in r²SCAN is usually too narrow, but the 4f levels that are left out, above all Pr's and Tb's, can really lie inside a wide gap, and make the real one narrower still."], "caution": "Some of these results are doubtful; see the notes after them.", "structure": {"cell": {"a": 3.803, "c": 3.885}, "sites": [["Ho", "1a", 0, 0, 0], ["H", "1c", "1/3", "2/3", 0], ["Se", "1f", "2/3", "1/3", 0.5]], "relaxed_in": "r²SCAN", "starting_structure": "a calculated one from the Materials Project"}, "values": {"gap_slope_with_pressure_meV_per_GPa": -1.0, "gap_slope_with_log_volume_eV": 0.09, "least_direct_gap_slope_with_log_volume_eV": 0.47, "hydrostatic_bulk_modulus_GPa": 91.8}, "ground_state": {"method": "r²SCAN", "program": "our DFT code", "energy_above_hull_meV_per_atom": 0, "band_gap_eV": 2.02, "magnetic_order_without_4f_moments": "none"}, "notes_on_the_results": {"notes": ["With 2% less and more volume (steps of 0.02 in ln V), and the shape and atoms relaxed, the pressure changes by +1.91 and −1.76 GPa, which is a bulk modulus of 91.8 GPa. Each 1% of volume changes a by 0.33% and c by 0.34%.", "The r²SCAN gap changes by −2 meV when squeezed and by +1 meV when stretched, so dE/d ln V is 0.09 eV and dE/dP is −1.0 meV per GPa.", "The least direct gap changes by −10 meV when squeezed and by +9 meV when stretched, so its dE/d ln V is 0.47 eV and its dE/dP is −5.1 meV per GPa.", "A slope of under 1 eV in the volume is within the method's error, so even its sign is unsure.", "The remaining notes are on the crystal's structure and ground state.", "Learned potentials relaxed some other structures of this formula and put them higher, and DFT didn't calculate them, so one may still be lower."]}, "run_times": {"this_property": ["Our DFT code, r²SCAN relaxation in a fixed cell, 5 runs (3 atoms, 10×10×10 k-mesh, 1 step): 7 to 12 s each on 4 vCPUs (AMD EPYC), summing to 48 s.", "Our DFT code, r²SCAN single point with band energies, 3 runs (3 atoms, 6×6×6 k-mesh, bands at 58 k-points): 5 to 7 s each on 4 vCPUs (AMD EPYC), summing to 18 s.", "Together these used 4.4 vCPU-minutes."]}}